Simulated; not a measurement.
{"formula": "Rb3CeF6", "space_group": "Fm-3m", "property": "infrared spectrum", "method": {"name": "r²SCAN+U (U = 1 eV on Ce), from the harmonic vibrations at Γ and the Born charges, with those charges from Berry phases, and with the electronic permittivity in PBEsol+U (U = 4 eV on Ce)", "program": "dft", "known_error": "In our tests of r²SCAN on 200 measured infrared and Raman lines of 41 crystals, half of the frequencies were within 1.6% and nine in ten within 7%, soft ones worst, but no intensity was compared with a measurement; none of those tests was on a magnet."}, "notes": ["By symmetry, the optical modes are A1g + Eg + 2T2g, seen in Raman spectra alone; 4T1u, seen in infrared spectra alone; and T1g + T2u, seen in neither.", "Only a few kinds of bond are examined in naming a mode's motion, so it may also stretch others.", "The lines are at their harmonic, transverse frequencies, and a negative one is imaginary. Stability away from Γ wasn't calculated. Intensities are areas, averaged over directions and for a mole of the formula as it's written. A relative one has the largest as 100, and is null where symmetry forbids the line. Only the main shares of the kinetic energy are given.", "The remaining notes are on the crystal's structure and ground state.", "A real form can lie above another if it is made at high pressure or temperature. DFT can also misrank two forms, as r²SCAN puts rutile above anatase, and hcp Co above bcc.", "In our tests on UO₂, CeO₂ and CeF₃, the gap in r²SCAN+U was about 1 to 3 eV too narrow (against the measured gaps in Chen and Kaltsoyannis, J. Phys. Chem. C 126, 11426, 2022; Lukens et al., Chemical Science, 2023; and Itoh et al., Journal of Luminescence, 2009).", "r²SCAN+U can choose the wrong magnetic order, or give one to a crystal that really has none."], "caution": "Some of these results are doubtful; see the notes after them.", "structure": {"cell": {"a": 9.819}, "sites": [["Rb", "4a", 0, 0, 0], ["Rb", "8c", 0.25, 0.25, 0.25], ["Ce", "4b", 0.5, 0.5, 0.5], ["F", "24e", 0.2679, 0, 0]], "relaxed_in": "r²SCAN+U (U = 1 eV on Ce)", "starting_structure": "a calculated one from the Materials Project"}, "values": {"infrared_active_lines": 4, "strongest_line_cm-1": null, "as_calculated_for_the_unstable_structure": {"strongest_line_cm-1": 377, "its_intensity_km_per_mol": 1358, "total_intensity_km_per_mol": 1928, "highest_polar_longitudinal_frequency_cm-1": 441, "lines": [{"frequency_cm-1": -104, "symmetry": "T1g", "relative_intensity": null, "raman_active": false, "kinetic_energy": "F 100%", "motion": "turns CeF₆ groups"}, {"frequency_cm-1": -70, "symmetry": "T1u", "relative_intensity": 34, "raman_active": false, "kinetic_energy": "F 51%, Rb 46%"}, {"frequency_cm-1": -60, "symmetry": "T2u", "relative_intensity": null, "raman_active": false, "kinetic_energy": "F 100%", "motion": "bends CeF₆ groups"}, {"frequency_cm-1": -54, "symmetry": "T2g", "relative_intensity": null, "raman_active": true, "kinetic_energy": "Rb 85%"}, {"frequency_cm-1": 93, "symmetry": "T1u", "relative_intensity": 8, "raman_active": false, "kinetic_energy": "Rb 56%, F 33%"}, {"frequency_cm-1": 147, "symmetry": "T2g", "relative_intensity": null, "raman_active": true, "kinetic_energy": "F 85%", "motion": "bends CeF₆ groups"}, {"frequency_cm-1": 151, "symmetry": "T1u", "relative_intensity": 0, "raman_active": false, "kinetic_energy": "Rb 46%, Ce 46%"}, {"frequency_cm-1": 377, "symmetry": "Eg", "relative_intensity": null, "raman_active": true, "kinetic_energy": "F 100%", "motion": "stretches Ce–F antisymmetrically"}, {"frequency_cm-1": 377, "symmetry": "T1u", "relative_intensity": 100, "raman_active": false, "kinetic_energy": "F 85%", "motion": "stretches Ce–F antisymmetrically"}, {"frequency_cm-1": 483, "symmetry": "A1g", "relative_intensity": null, "raman_active": true, "kinetic_energy": "F 100%", "motion": "stretches Ce–F symmetrically"}]}}, "ground_state": {"method": "r²SCAN+U", "program": "dft", "energy_above_hull_meV_per_atom": 106, "magnetic_order": "ferromagnetic", "kind_of_order_is_decided_in_this_method": false}, "notes_on_the_results": {"notes": ["HSE06 gave no electronic permittivity. The hybrid's run starts from a semilocal one with whole bands filled, and that did not reach self-consistency, as can happen where it has no gap. So PBEsol stood in for HSE06, with a U of 4 eV on Ce. In our tests PBEsol+U's value was 8 to 34% above HSE06's in seven magnets, and 81% in one with a narrow gap, so it doesn't compare well with another crystal's in HSE06.", "No line or strength counts as a value, since the structure is unstable.", "The Born charges, as means over directions and each element's atoms, are 1.22 for Rb, 3.43 for Ce and −1.18 for F. A line's dipole needn't follow from the mean Born charges, since their principal values run from −1.90 to −0.82 for F.", "An imaginary frequency means that in r²SCAN+U the crystal would distort along that vibration. Moving the atoms along the vibration at 104i cm⁻¹ would lower the space group to I4/m, R-3 or C2/m, or further, depending on how its components are combined.", "The remaining notes are on the crystal's structure and ground state.", "Another structure of this formula, one from Alexandria in space group P2_1/c, lies 80 meV per atom below the crystal.", "The magnetic order is undecided, since the lowest states are too close to rank with confidence."]}, "run_times": {"this_property": ["r²SCAN+U finite-difference Γ-point phonons with their ground state (10 atoms, 5×5×5 k-mesh, spin-polarised): 2.0 min on 16 vCPUs (AMD EPYC).", "r²SCAN+U single point with Berry-phase polarisation, 5 runs (10 atoms, 6×6×6 k-mesh, spin-polarised): 53 s to 1.8 min each on 4 vCPUs (Intel Xeon), summing to 7.8 min.", "r²SCAN+U single point with Berry-phase polarisation, 2 runs (10 atoms, 6×6×6 k-mesh, spin-polarised): 44 to 60 s each on 16 vCPUs (AMD EPYC).", "HSE06 single point (10 atoms, 4×4×4 k-mesh, spin-polarised): 77 s on 16 vCPUs (Intel Xeon).", "HSE06 DFPT permittivity and Born charges with their ground state, with its SCF unconverged, 2 runs (10 atoms, 4×4×4 k-mesh, spin-polarised): 24 s each on 32 vCPUs (Intel Xeon).", "PBEsol+U single point, 5 runs (10 atoms, spin-polarised): from 4 s (3×3×3 k-mesh, light settings) to 17 s (6×6×6 k-mesh) on 4 vCPUs (Intel Xeon), summing to 46 s.", "PBEsol+U search for the lowest filling of the orbitals, 2 runs (10 atoms, 16 k-points, spin-polarised, light settings): 3 to 5 s each on 4 vCPUs (Intel Xeon).", "PBEsol+U single point with band energies, 2 runs (10 atoms, 6×6×6 k-mesh, spin-polarised): 16 s (bands at 12 k-points) and 17 s (bands at 21 k-points) on 4 vCPUs (Intel Xeon).", "PBEsol+U DFPT permittivity and Born charges with their ground state (10 atoms, 4×4×4 k-mesh, spin-polarised): 47 s on 4 vCPUs (AMD EPYC).", "Together these used 2.4 vCPU-hours."]}}